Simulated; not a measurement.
{"formula": "C15H12N4O4", "space_group": "P-1", "property": "effective masses", "method": {"name": "r²SCAN+rVV10 without spin–orbit coupling or phonons, as the bare bands' conductivity masses, averaged over each edge's carriers at 300 K", "program": "The DFT code and BoltzTraP2 26.3.1"}, "notes": ["A carrier's mass is the harmonic mean over directions.", "The distance to the next band is the least at one k-point, among the states within 0.1 eV of the edge.", "A density-of-states mass gives the effective density of states at 300 K, and can lie under the conductivity mass where a band isn't parabolic.", "Values are capped at 50 mₑ. A heavier mass is only rough, and the interpolation's noise can make it far too light.", "Coordinates of k are in the reciprocal axes of the conventional cell.", "The remaining notes are on the crystal's structure and ground state.", "In a crystal of molecules, the gap in r²SCAN+rVV10 was typically 35 to 45% narrower than by G₀W₀ in our tests."], "values": {"electron_mass_mₑ": 5.4, "electron_masses_by_direction_mₑ": {"at 22° from [110]": 2.5, "at 8° from [10−1]": 7.3, "at 16° from [1−11]": "over 50"}, "electron_density_of_states_mass_mₑ": 7.2, "effective_density_of_conduction_states_at_300_K_per_cm3": 4.8e+20, "conduction_bottom_at": "near k = (−0.3, 0.28, 0.35)", "distance_to_the_next_conduction_band_eV": 0.03, "hole_mass_mₑ": 28, "hole_masses_by_direction_mₑ": {"at 16° from a": 16, "at 24° from [111]": 37, "at 14° from [11−1]": "over 50"}, "hole_density_of_states_mass_mₑ": 12, "effective_density_of_valence_states_at_300_K_per_cm3": 1e+21, "valence_top_at": "zone-boundary point k = (0, 0, 0.5)", "distance_to_the_next_valence_band_eV": 0.02}, "structure": {"cell": {"a": 7.778, "b": 8.24, "c": 10.601, "alpha": 102.2, "beta": 92.69, "gamma": 105.77}, "sites": [["C", "2i", -0.0028, 0.0826, 0.1976], ["C", "2i", 0.0358, 0.383, 0.2962], ["C", "2i", 0.0974, 0.7039, 0.3803], ["C", "2i", 0.0979, 0.2365, 0.279], ["C", "2i", 0.1293, 0.6338, 0.7721], ["C", "2i", 0.1387, 0.5497, 0.3835], ["C", "2i", 0.1943, 0.8559, 0.4675], ["C", "2i", 0.2256, 0.7915, 0.8508], ["C", "2i", 0.2428, 0.3426, 0.0139], ["C", "2i", 0.2797, 0.5585, 0.4738], ["C", "2i", 0.341, 0.5124, 0.1083], ["C", "2i", 0.3632, 0.8146, 0.1821], ["C", "2i", 0.3704, 0.7172, 0.5551], ["C", "2i", 0.4242, 0.3102, 0.722], ["C", "2i", 0.4858, 0.5267, 0.1903], ["H", "2i", -0.0086, 0.708, 0.3124], ["H", "2i", 0.0406, 0.9663, 0.1776], ["H", "2i", 0.1642, 0.9777, 0.4693], ["H", "2i", 0.1837, 0.5247, 0.7614], ["H", "2i", 0.1577, 0.6322, 0.0542], ["H", "2i", 0.2256, 0.2398, 0.3259], ["H", "2i", 0.2338, 0.0552, 0.9271], ["H", "2i", 0.3143, 0.4441, 0.4869], ["H", "2i", 0.356, 0.8136, 0.9034], ["H", "2i", 0.4335, 0.0556, 0.6688], ["H", "2i", 0.4793, 0.7282, 0.6274], ["H", "2i", 0.469, 0.586, 0.8106], ["O", "2i", 0.0971, 0.3327, 0.9544], ["O", "2i", 0.2944, 0.2837, 0.6408], ["O", "2i", 0.3237, 0.2275, 0.0062], ["O", "2i", 0.3145, 0.9419, 0.1744], ["N", "2i", 0.1608, 0.9281, 0.8642], ["N", "2i", 0.2775, 0.6504, 0.107], ["N", "2i", 0.3286, 0.8634, 0.5537], ["N", "2i", 0.4937, 0.1759, 0.7337]], "relaxed_in": "r²SCAN+rVV10", "starting_structure": "a measured one from the Crystallography Open Database"}, "ground_state": {"method": "r²SCAN+rVV10", "program": "dft", "energy_above_hull_meV_per_atom": 197, "magnetic_order": "none"}, "notes_on_the_results": {"notes": ["Electrons, whose edge lies at a point near k = (−0.3, 0.28, 0.35): 2.47 mₑ at 22° from [110], 7.26 at 8° from [10−1] and 57 at 16° from [1−11], with a harmonic mean of 5.35. Their density-of-states mass, with all bands and valleys, is 7.15 mₑ. At the edge's own wavevector, the next band lies 0.19 eV higher. Among the states within 0.1 eV of the edge, that vertical distance falls to about 0.03 eV.", "Holes, whose edge lies at the zone-boundary point k = (0, 0, 0.5): 16.1 mₑ at 16° from a, 37.1 at 24° from [111] and 58 at 14° from [11−1], with a harmonic mean of 28.2. Their density-of-states mass, with all bands and valleys, is 11.6 mₑ. At the edge's own wavevector, the next band lies 0.15 eV lower. Among the states within 0.1 eV of the edge, that vertical distance falls to about 0.02 eV.", "The remaining notes are on the crystal's structure and ground state.", "Its volume ends 5% smaller than in the measured structure from which it began. The calculation leaves out thermal and zero-point expansion."], "on_the_method": {"known_error": "We have no test on crystals of molecules or on bands as narrow as its electrons' and holes', whose masses depend strongly on the functional, and whose real carriers often hop as small polarons."}}, "run_times": {"this_property": ["r²SCAN+rVV10 single point with band energies, 5 runs (70 atoms, 18 k-points): from 8 s (bands at 2 k-points) to 90 s (bands at 320 k-points) on 16 vCPUs, summing to 4.8 min.", "BoltzTraP2, band interpolation and Boltzmann transport (70 atoms, 7 bands, 302 irreducible k-points): 4 s on 4 vCPUs (AMD EPYC).", "Together these used 77 vCPU-minutes."]}}